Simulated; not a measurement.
{"conductor": "Ir (fcc)", "grain_boundary": "asymmetric 38.8° boundary (-8 -11 10)/(16 -5 -2) (Σ95)", "series": ["Asymmetric high-angle grain boundaries in Ir (fcc)", "The asymmetric 38.8° boundary (-8 -11 10)/(16 -5 -2) (Σ95) in cubic conductors"], "method_of_the_energies": "Plane-wave PAW DFT in our DFT code, at 0 K, without vibrations or spin–orbit coupling. The periodic cell has 273 atoms, and two boundaries about 16 Å apart, which an inversion makes alike. r²SCAN relaxed its atoms (to 0.015 eV/Å, on a coarser mesh, and without the program's test for saddles) and its third vector. The energies are single points on a mesh of 18 k-points in the whole zone, in a single layer along the normal, with a Gaussian smearing of 0.15 eV extrapolated to none, and with the search for lower electronic states on. Those in PBEsol and RPBE are on r²SCAN's structures, scaled evenly to each method's own bulk volume. The plane waves fade out smoothly around 570 eV in r²SCAN, 450 eV in PBEsol and 450 eV in RPBE. The boundary's energy is the excess over the perfect crystal, on the same k-points in the plane, so that much of their error cancels.", "method_of_the_resistance": "Landauer transmission at zero bias between two semi-infinite perfect crystals, from plane-wave PAW DFT in our DFT code, in r²SCAN, PBEsol, LAK (the meta-GGA of Lebeda, Aschebrock and Kümmel) and PBEsol+SOC (with spin–orbit coupling), all on one structure. The junction's potential comes from a slab of 401 atoms, with about 15 Å or more of each crystal, k-points that span 38 Å or more, a Gaussian smearing of 0.1 eV and no search for lower electronic states. Each crystal's potential comes from a bulk run of its own. The plane waves fade out smoothly around 570 eV in r²SCAN, 330 eV in PBEsol, 570 eV in LAK and 330 eV in PBEsol+SOC. The conductance per area, G, is averaged over the electrons' energies at 300 K, with the atoms at rest, and is summed over 44 inequivalent k-points in r²SCAN, on a fixed mesh of 14×6. With G₁ and G₂ the perfect crystals' ballistic conductances, the specific resistance is 1/G − (1/G₁ + 1/G₂)/2, a formula that takes the arriving electrons' directions to be randomised. 1 fΩ m² is 10⁻¹⁵ Ω m². The junction is one boundary of the periodic cell, cut midway to the next on each side, and not relaxed again. The program's second, refined self-consistent run was left out.", "structure_found_by": "Learned potentials only proposed the structures. 2 independent searches, and one more from their best, made 1,990 trials on the learned NEP89 and PET-MAD-XS, many with annealing, that varied the grains' slide and the boundary's number of atoms. The learned PET-MAD ranked the best. r²SCAN relaxed 5 candidates, and this is the lowest that ended soundly, as the relaxation's mesh ranked them. No larger repeat was tried, and the search kept the boundary to a layer about 10 Å thick.", "tests": "These tests began from our usual meshes, which have a single layer of k-points along the normal. We tested one randomly drawn high-angle boundary in each of nine conductors, in r²SCAN. Grains about 1.7 times as thick changed the energy by at most 3%. Outside MoSi2, they changed the resistance by 4% in Cu and by under 2% in the rest. In six, 18 Å of each crystal in place of 11, and a finer sum over k-points, each changed the resistance by under 1%. MoSi2's changed by 7% with a longer slab and by 2% with a finer sum. Searches twice as long, from other seeds, changed the energy by at most 1.9% for eight boundaries in elemental metals and eight in compounds, but two of their resistances by 5 and 9%. For one boundary each in CoAl, RhAl, IrAl, NiSi and NiSi2, 22 Å of each crystal in place of 15 changed the resistance by at most 0.4%, though a crystal's potential had strayed by up to 0.5 eV. On 15 ordered grain boundaries in 11 conductors, 25 Å of each crystal in the slab changed the resistance by at most 0.5%. As a second code, SIESTA with TBtrans repeated 21 of our smaller general boundaries and faults in PBEsol, on the same structures and by the same formula. Of those, 9 had guests, and all were drawn at random. Our DFT code's whole resistance differed from SIESTA's by a median 0.9%, and by at most 19%.", "lab_check": "This method missed its lab check. As a share of what measured polycrystals show for each boundary crossed, which is itself uncertain by up to twofold, the median resistance of three to five clean general boundaries was about 110% in Al, 30% in Cu and 30% in Ni. Against less certain measurements it was about 110% in Ag, 50% in Au and 90% in Mo. In Zn the search gave too few boundaries to compare. Earlier studies by this method missed too, as real boundaries in bulk metals resisted more than the calculated ones. These energies haven't been compared with measurements.", "geometry": {"chosen": "At random, from the boundaries with unlike planes on the two sides that fit a small periodic cell, are turned by over 15° and lie over 10° from a symmetric one, leaving out those near Σ3 to Σ11. It stands for a general boundary, but isn't a draw from a real film's.", "lower grain": {"plane": "(-8 -11 10)", "along_x": "[-1 -2 -3]"}, "upper grain": {"plane": "(16 -5 -2)", "along_x": "[-1 -2 -3]"}, "disorientation_deg": 38.8, "that_smallest_equivalent_rotation's_axis_from_the_boundary's_normal_deg": 90, "sigma": 95, "largest_strain_of_either_grain_in_the_plane_percent": 0.0, "r²SCAN_lattice_constants_A": [3.845, 3.845, 3.845]}, "energy_J_m2": {"r²SCAN": 1.93, "PBEsol": 2.1, "RPBE": 1.76}, "resistance": {"r²SCAN": {"specific_resistance_fOhm_m2": 0.656, "conductance_per_fOhm_m2": 0.8592, "perfect_crystal's_ballistic_conductance_per_fOhm_m2": {"lower grain": 1.91, "upper grain": 2.04}, "percent_of_channels_reflected": {"lower grain": 54.9, "upper grain": 57.8}, "percent_that_must_reflect_for_want_of_a_channel_at_the_same_wavevector_of_this_cell": {"lower grain": 1.0, "upper grain": 7.0}, "change_in_the_resistance_on_every_other_k_point_percent": -0.4}, "PBEsol": {"specific_resistance_fOhm_m2": 0.638, "conductance_per_fOhm_m2": 0.8759, "perfect_crystal's_ballistic_conductance_per_fOhm_m2": {"lower grain": 1.92, "upper grain": 2.05}, "percent_of_channels_reflected": {"lower grain": 54.5, "upper grain": 57.3}, "percent_that_must_reflect_for_want_of_a_channel_at_the_same_wavevector_of_this_cell": {"lower grain": 1.0, "upper grain": 7.0}, "change_in_the_resistance_on_every_other_k_point_percent": -0.9}, "LAK": {"specific_resistance_fOhm_m2": 0.692, "conductance_per_fOhm_m2": 0.8273, "perfect_crystal's_ballistic_conductance_per_fOhm_m2": {"lower grain": 1.87, "upper grain": 2.01}, "percent_of_channels_reflected": {"lower grain": 55.8, "upper grain": 58.7}, "percent_that_must_reflect_for_want_of_a_channel_at_the_same_wavevector_of_this_cell": {"lower grain": 1.0, "upper grain": 7.0}, "change_in_the_resistance_on_every_other_k_point_percent": -0.2}, "PBEsol+SOC": {"specific_resistance_fOhm_m2": 0.663, "conductance_per_fOhm_m2": 0.8377, "perfect_crystal's_ballistic_conductance_per_fOhm_m2": {"lower grain": 1.83, "upper grain": 1.95}, "percent_of_channels_reflected": {"lower grain": 54.2, "upper grain": 56.9}, "percent_that_must_reflect_for_want_of_a_channel_at_the_same_wavevector_of_this_cell": {"lower grain": 1.0, "upper grain": 7.0}, "change_in_the_resistance_on_every_other_k_point_percent": -0.4}}, "its_range_across_methods_as_percent_of_their_mean": 8.2, "resistivity_that_one_such_boundary_across_a_line_every_10_nm_would_add_uOhm_cm": {"r²SCAN": 6.56, "PBEsol": 6.38, "LAK": 6.92, "PBEsol+SOC": 6.63}, "resistance_over_that_of_a_wall_that_scatters_every_electron_at_random": {"r²SCAN": 1.3, "PBEsol": 1.3, "LAK": 1.3, "PBEsol+SOC": 1.3}, "copper_by_the_same_methods": {"of": "the same boundary", "specific_resistance_fOhm_m2": {"r²SCAN": 0.206, "PBEsol": 0.206, "LAK": 0.211}, "this_one's_over_that": {"r²SCAN": 3.2, "PBEsol": 3.1, "LAK": 3.3}}, "another_form_of_this_boundary": {"about": "In r²SCAN, the next form, as the relaxation's mesh ranked them.", "energy_J_m2": 1.98, "specific_resistance_fOhm_m2": 0.658}, "the_boundary": {"about": "In r²SCAN, against the perfect crystal with as many atoms. An atom is disturbed if its dozen or so nearest neighbours lie, as a root mean square, over 0.27 Å from their places on either side.", "repeat's_area_A2": 124.8, "excess_volume_A3_per_A2": 0.41, "disturbed_atoms_per_nm2": 35.3, "thickness_of_their_layer_A": 5.7, "change_in_pairs_within_3.28_A_per_nm2": {"Ir–Ir": -28.0}, "shortest_distances_A": {"Ir–Ir": {"here": 2.42, "in_the_bulk": 2.72}}, "roomiest_hole's_distance_to_its_atoms_A": {"here": 2.23, "in_the_bulk": 1.92}}, "structure": {"repeat_in_the_plane_A": [[7.1933, 0.0, 0.0], [-3.0828, 17.3481, 0.0]], "lower_crystal": {"fills_the_heights_below_A": 0.0, "vectors_A": [[-7.1933, 0.0, 0.0], [3.0828, -17.3481, 0.0], [2.569, 0.8826, 0.1139]], "atoms_A": [["Ir", -0.771, 16.907, -0.057]]}, "atoms_between_A": [["Ir", 4.883, 0.439, 0.069], ["Ir", 0.259, 1.318, 0.17], ["Ir", 2.829, 2.201, 0.287], ["Ir", 5.39, 3.078, 0.415], ["Ir", 0.772, 3.959, 0.524], ["Ir", 3.344, 4.843, 0.625], ["Ir", 5.909, 5.733, 0.756], ["Ir", 1.281, 6.603, 0.862], ["Ir", 3.855, 7.495, 0.965], ["Ir", -0.766, 8.384, 1.086], ["Ir", 1.798, 9.271, 1.186], ["Ir", 4.37, 10.154, 1.284], ["Ir", -0.256, 11.046, 1.423], ["Ir", 2.315, 11.932, 1.529], ["Ir", 4.891, 12.808, 1.628], ["Ir", 0.26, 13.697, 1.77], ["Ir", 2.828, 14.578, 1.863], ["Ir", -1.795, 15.453, 1.989], ["Ir", 0.767, 16.333, 2.117], ["Ir", 3.338, 17.219, 2.235], ["Ir", 1.807, 0.744, 2.338], ["Ir", 4.368, 1.62, 2.478], ["Ir", -0.274, 2.498, 2.573], ["Ir", 2.318, 3.378, 2.69], ["Ir", 4.878, 4.261, 2.808], ["Ir", 0.261, 5.138, 2.922], ["Ir", 2.83, 6.028, 3.016], ["Ir", 5.388, 6.914, 3.142], ["Ir", 0.782, 7.794, 3.236], ["Ir", 3.354, 8.692, 3.333], ["Ir", -1.284, 9.575, 3.439], ["Ir", 1.298, 10.462, 3.574], ["Ir", 3.871, 11.328, 3.665], ["Ir", -0.754, 12.236, 3.807], ["Ir", 1.812, 13.11, 3.921], ["Ir", 4.374, 13.981, 4.01], ["Ir", -0.267, 14.874, 4.185], ["Ir", 2.293, 15.758, 4.281], ["Ir", -2.317, 16.637, 4.385], ["Ir", 3.318, 0.159, 4.522], ["Ir", 5.894, 1.036, 4.684], ["Ir", 1.246, 1.921, 4.72], ["Ir", 3.86, 2.814, 4.881], ["Ir", 6.416, 3.686, 4.981], ["Ir", 1.797, 4.55, 5.066], ["Ir", 4.369, 5.447, 5.198], ["Ir", -0.259, 6.341, 5.297], ["Ir", 2.322, 7.244, 5.365], ["Ir", 4.89, 8.101, 5.513], ["Ir", 0.248, 8.986, 5.567], ["Ir", 2.861, 9.897, 5.714], ["Ir", -1.767, 10.774, 5.816], ["Ir", 0.794, 11.667, 5.973], ["Ir", 3.395, 12.49, 6.034], ["Ir", -1.271, 13.408, 6.242], ["Ir", 3.824, 15.156, 6.328], ["Ir", 1.282, 14.3, 6.335], ["Ir", -0.772, 16.018, 6.625], ["Ir", 1.731, 16.954, 6.721], ["Ir", 2.764, 1.382, 6.814], ["Ir", 0.234, 0.455, 6.846], ["Ir", 0.765, 3.077, 7.119], ["Ir", 5.342, 2.18, 7.19], ["Ir", 3.3, 4.005, 7.315], ["Ir", 1.379, 5.773, 7.339], ["Ir", 5.839, 4.817, 7.346], ["Ir", 3.856, 6.676, 7.564], ["Ir", -0.76, 7.595, 7.661], ["Ir", 1.802, 8.466, 7.677], ["Ir", -0.189, 10.195, 7.856], ["Ir", 4.394, 9.362, 7.907], ["Ir", 2.318, 11.099, 8.191], ["Ir", 2.946, 13.66, 8.299], ["Ir", 4.943, 11.957, 8.34], ["Ir", 0.314, 12.901, 8.362], ["Ir", -2.559, 15.83, 8.612], ["Ir", 3.765, 0.787, 8.972], ["Ir", 0.029, 15.484, 9.21], ["Ir", -0.016, 5.769, 9.339], ["Ir", -0.502, 3.154, 9.366], ["Ir", 6.306, 0.46, 9.597], ["Ir", 3.166, 7.969, 9.715], ["Ir", 2.668, 5.348, 9.725], ["Ir", 2.143, 2.719, 10.035], ["Ir", -1.082, 10.29, 10.099], ["Ir", 2.569, 15.195, 10.164], ["Ir", 5.707, 7.649, 10.304], ["Ir", 2.058, 12.49, 10.425], ["Ir", 1.671, 0.053, 10.428], ["Ir", 5.145, 4.891, 10.612], ["Ir", 1.586, 9.866, 10.655], ["Ir", -1.968, 14.73, 10.848], ["Ir", 4.69, 2.278, 10.886], ["Ir", 4.641, 12.14, 11.116], ["Ir", 1.107, 7.212, 11.13], ["Ir", 1.094, 16.991, 11.284], ["Ir", 0.613, 4.509, 11.445], ["Ir", 4.142, 9.442, 11.567], ["Ir", 0.547, 14.315, 11.625], ["Ir", 0.109, 1.898, 11.669], ["Ir", 3.667, 6.752, 11.907], ["Ir", 0.031, 11.707, 11.962], ["Ir", 3.684, 16.633, 12.054], ["Ir", 3.143, 4.125, 12.185], ["Ir", -0.436, 9.05, 12.31], ["Ir", 3.15, 13.952, 12.415], ["Ir", 2.639, 1.518, 12.511], ["Ir", -0.976, 6.385, 12.672], ["Ir", 2.62, 11.314, 12.748], ["Ir", -0.956, 16.213, 12.848], ["Ir", 5.72, 3.737, 12.982], ["Ir", 2.114, 8.68, 13.137], ["Ir", -1.493, 13.536, 13.216], ["Ir", 5.224, 1.105, 13.292], ["Ir", 1.613, 5.991, 13.468], ["Ir", 5.185, 10.917, 13.567], ["Ir", 1.6, 15.799, 13.677], ["Ir", 1.089, 3.325, 13.812], ["Ir", 4.687, 8.25, 13.909], ["Ir", 1.071, 13.159, 14.025], ["Ir", 0.582, 0.716, 14.129], ["Ir", 4.173, 5.563, 14.271], ["Ir", 0.571, 10.512, 14.344], ["Ir", 4.168, 15.422, 14.45], ["Ir", 3.662, 2.948, 14.589], ["Ir", 0.056, 7.836, 14.708], ["Ir", 3.638, 12.762, 14.791], ["Ir", 3.134, 0.32, 14.9], ["Ir", -0.452, 5.203, 15.055], ["Ir", 3.15, 10.111, 15.184], ["Ir", -0.466, 15.026, 15.227], ["Ir", 6.223, 2.56, 15.377], ["Ir", 2.629, 7.464, 15.492], ["Ir", -0.963, 12.366, 15.627], ["Ir", 2.614, 17.275, 15.681], ["Ir", 2.109, 4.808, 15.834], ["Ir", -1.483, 9.717, 15.95]], "upper_crystal": {"fills_the_heights_above_A": 16.007, "vectors_A": [[-7.1933, 0.0, 0.0], [3.0828, -17.3481, 0.0], [-3.5966, 4.9001, 0.1139]], "atoms_A": [["Ir", -1.483, 9.717, 15.95]]}}, "run_times": ["r²SCAN relaxation of the bulk, in our DFT code (1 atoms): 6 s on 16 vCPUs (AMD EPYC).", "search for the boundary's low forms, on the learned potentials NEP89, PET-MAD-XS and PET-MAD, 3 runs: 2,207 to 2,347 s each on 32 vCPUs (AMD EPYC, Intel Xeon).", "r²SCAN relaxation of a form of the boundary, in our DFT code, 5 runs (259 to 273 atoms): 334 to 610 s each on 32 vCPUs (AMD EPYC, Intel Xeon).", "r²SCAN single points of the grains' perfect crystals, in our DFT code (1 atoms): 7 s on 16 vCPUs (AMD EPYC).", "r²SCAN single point of the bicrystal, in our DFT code, 2 runs (259 to 273 atoms): 176 to 184 s each on one H100.", "r²SCAN single points of the grains' perfect crystals, in our DFT code (1 atoms): 13 s on one H100.", "PBEsol relaxation of the bulk, in our DFT code (1 atoms): 6 s on 16 vCPUs (AMD EPYC).", "PBEsol single point of the bicrystal, in our DFT code (273 atoms): 81 s on one H100.", "PBEsol single points of the grains' perfect crystals, in our DFT code (1 atoms): 19 s on one H100.", "RPBE relaxation of the bulk, in our DFT code (1 atoms): 9 s on 16 vCPUs (AMD EPYC).", "RPBE single point of the bicrystal, in our DFT code (273 atoms): 86 s on one H100.", "RPBE single points of the grains' perfect crystals, in our DFT code (1 atoms): 12 s on one H100.", "r²SCAN transmission in our DFT code, 2 runs (394 to 401 atoms): 935 to 960 s each on one H100.", "PBEsol transmission in our DFT code (401 atoms): 390 s on one H100.", "LAK transmission in our DFT code (401 atoms): 956 s on one H100.", "transmission in our DFT code, with no result as it ran out of memory: 232 s on one H100.", "PBEsol+SOC transmission in our DFT code, in which at least one calculation stopped for want of memory: 1,291 s on 32 vCPUs (AMD EPYC).", "PBEsol+SOC transmission in our DFT code (401 atoms): 5,188 s on one H100."]}